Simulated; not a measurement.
{"material": "amorphous Tm₀.₇Al₀.₃O₀.₉₁N₀.₃₉ on Si", "family": "amorphous insulators on silicon, germanium and other cubic channels", "design": {"channel": "Si", "host": "Tm", "guest": "Al", "share": 0.3, "nitrogen": 0.3}, "what": "one cell of amorphous Tm₀.₇Al₀.₃O₀.₉₁N₀.₃₉", "formula": "Al14Tm32N18O42", "method": "Quenched from the melt with the learned potential PET-MAD, which also gave the vibrations, and relaxed with its cell in r²SCAN (our DFT code). The gap with vibrations is from one snapshot, so its difference from the gap at rest is noisy. A gap is at Γ. It passes over one filled level for every 20 anions, and up to as many empty ones that are spread over fewer than ten atoms. The optical permittivity is from r²SCAN in VASP.", "check_against_measurements": {"summary": "This method failed its check, against internal photoemission from one group on 12 channels and photoemission from seven groups on silicon. Between channels, a change in the insulator's conduction edge over the channel's valence edge was 0.68 eV off (root mean square), where 0.5 was allowed and predicting no change gives 0.70. A change of insulator was 0.69 eV off for electrons, against 0.64, and 0.87 for holes, against 0.92. Without silica, both were about twice as far off as predicting no change. Against internal photoemission, the conduction edges of insulators other than silica lay 0.5 eV too low on silicon, on average, and 0.5 eV too high on germanium. Barriers for holes were 0.7 eV too high on average, and Al₂O₃'s and HfO₂'s on silicon 0.9 to 2.3 eV too high. Nine of the alloy channels weren't compared, SiGe among them. The channel's gap, which the barrier for electrons subtracts, is unchecked, as are the density, the permittivity and the bonds.", "properties": {}}, "known_limit": "Where our DFT code holds a lanthanide's 4f shell in the core, it uses pslibrary's PAW files with an added f projector. That projector was set by agreement with VASP, so a repeat in VASP isn't wholly independent.", "caveats": ["The learned potential treated Tm as Lu. DFT has Tm with its 4f shell in the core, so the edges leave out any 4f levels.", "By our own rule, a cell is partly crystallised if its cations' strongest Bragg peak is over half a perfect crystal's. Glassy ones have 0.15 to 0.4 of it, and some lie between.", "The hybrid's gaps of these glasses can miss those of real films by about 2 eV either way. Silica's is 9.9 eV against a measured 8.9 (Afanas'ev and Stesmans, 2000)."], "quench_ps": 14.1, "partly_crystallised": false, "density_g_cm3": 7.639, "optical_permittivity_zz": 4.131, "gap_ev": {"r2scan": 2.709, "hse06": 3.48, "dielectric_dependent_pbe0": 4.142, "dielectric_dependent_pbe0_with_vibrations": 3.937}, "cations": {"Al": {"anions_around": 4.143, "median_bond_angstrom": 1.814}, "Tm": {"anions_around": 5.969, "median_bond_angstrom": 2.267}}, "largest_force_left_ev_angstrom": 0.027, "structure_from_learned_potential": {"lattice_angstrom": [[11.323, 0.0, 0.0], [0.0, 11.323, 0.0], [0.0, 0.0, 11.323]], "sites_fractional": [["O", 0.6066, 0.3993, 0.1448], ["Tm", 0.8435, 0.1828, 0.9069], ["Tm", 0.6751, 0.3061, 0.3089], ["O", 0.8415, 0.2258, 0.3774], ["Al", 0.5885, 0.7558, 0.0867], ["Al", 0.299, 0.6089, 0.674], ["Al", 0.3456, 0.3292, 0.9714], ["Tm", 0.9463, 0.3813, 0.4066], ["Tm", 0.0666, 0.3842, 0.8927], ["Tm", 0.7208, 0.8593, 0.3241], ["O", 0.7506, 0.9711, 0.5], ["O", 0.8836, 0.3658, 0.9176], ["O", 0.8927, 0.944, 0.2957], ["Tm", 0.8671, 0.6406, 0.2465], ["O", 0.1703, 0.9759, 0.769], ["O", 0.5815, 0.8951, 0.0101], ["O", 0.0573, 0.7711, 0.8291], ["Tm", 0.696, 0.5547, 0.4516], ["O", 0.369, 0.1887, 0.3879], ["O", 0.2182, 0.0286, 0.9989], ["O", 0.6743, 0.2823, 0.9588], ["N", 0.0318, 0.1708, 0.8237], ["O", 0.204, 0.3748, 0.7547], ["Tm", 0.2493, 0.8171, 0.8475], ["Tm", 0.0261, 0.7102, 0.0077], ["N", 0.5425, 0.3922, 0.4263], ["O", 0.4454, 0.2477, 0.6353], ["O", 0.5768, 0.6075, 0.01], ["N", 0.6101, 0.7275, 0.7606], ["N", 0.6277, 0.1527, 0.1996], ["N", 0.1258, 0.0012, 0.2534], ["O", 0.3021, 0.7698, 0.3714], ["Tm", 0.5181, 0.5711, 0.825], ["Tm", 0.4306, 0.0395, 0.9821], ["Tm", 0.2203, 0.1313, 0.1503], ["Tm", 0.3462, 0.0176, 0.6783], ["O", 0.0486, 0.7339, 0.2269], ["N", 0.2034, 0.5371, 0.5571], ["O", 0.9691, 0.8781, 0.0656], ["Tm", 0.1612, 0.4164, 0.1903], ["O", 0.2184, 0.1835, 0.6202], ["Tm", 0.7891, 0.934, 0.0513], ["Tm", 0.1474, 0.6396, 0.3741], ["O", 0.7852, 0.4735, 0.3016], ["N", 0.4589, 0.7296, 0.1864], ["O", 0.4014, 0.92, 0.8446], ["O", 0.4233, 0.3635, 0.8385], ["Tm", 0.7342, 0.4713, 0.9921], ["Al", 0.0619, 0.1738, 0.6593], ["O", 0.8982, 0.7896, 0.6624], ["Tm", 0.5006, 0.7632, 0.6094], ["Tm", 0.839, 0.4123, 0.7172], ["Al", 0.1717, 0.0982, 0.8699], ["N", 0.0972, 0.2563, 0.2806], ["O", 0.2737, 0.9797, 0.5049], ["Tm", 0.4894, 0.0683, 0.292], ["Tm", 0.9231, 0.8695, 0.4912], ["O", 0.8537, 0.6237, 0.9638], ["Al", 0.5852, 0.2514, 0.0828], ["N", 0.8023, 0.9237, 0.8587], ["N", 0.0041, 0.5069, 0.736], ["Tm", 0.3966, 0.507, 0.4602], ["Tm", 0.603, 0.9252, 0.8143], ["O", 0.3031, 0.6106, 0.8328], ["N", 0.5231, 0.9527, 0.6396], ["N", 0.9779, 0.0523, 0.5865], ["Tm", 0.4682, 0.535, 0.1658], ["Al", 0.0182, 0.8882, 0.2138], ["O", 0.5656, 0.1046, 0.8657], ["O", 0.7672, 0.229, 0.7151], ["Al", 0.2531, 0.5911, 0.9814], ["O", 0.8738, 0.1125, 0.0762], ["O", 0.3138, 0.1607, 0.8337], ["Tm", 0.2815, 0.8371, 0.1752], ["Al", 0.3193, 0.2762, 0.7258], ["Tm", 0.1934, 0.1284, 0.4312], ["Al", 0.4618, 0.7692, 0.3411], ["Al", 0.1122, 0.431, 0.641], ["Al", 0.5955, 0.9916, 0.5091], ["N", 0.7355, 0.7681, 0.1583], ["O", 0.8132, 0.441, 0.5377], ["N", 0.8035, 0.7123, 0.4084], ["Tm", 0.8108, 0.141, 0.5478], ["Al", 0.2349, 0.8324, 0.5095], ["O", 0.4293, 0.2297, 0.0561], ["N", 0.0866, 0.7731, 0.4939], ["Tm", 0.7945, 0.7299, 0.8114], ["N", 0.2257, 0.7408, 0.0246], ["N", 0.5398, 0.9036, 0.3826], ["O", 0.0249, 0.3109, 0.5775], ["O", 0.1133, 0.5228, 0.0191], ["Al", 0.4821, 0.2516, 0.4835], ["Tm", 0.0507, 0.6796, 0.6622], ["O", 0.5172, 0.6547, 0.4365], ["O", 0.6759, 0.466, 0.8055], ["O", 0.3466, 0.4772, 0.0379], ["Tm", 0.5864, 0.2664, 0.7863], ["O", 0.3714, 0.005, 0.1657], ["O", 0.199, 0.2941, 0.0249], ["Tm", 0.9748, 0.9442, 0.764], ["Tm", 0.9467, 0.1276, 0.2465], ["O", 0.3006, 0.5114, 0.2897], ["O", 0.5978, 0.146, 0.4636], ["O", 0.0313, 0.5107, 0.298], ["O", 0.4431, 0.5597, 0.6435], ["N", 0.3026, 0.771, 0.6477]]}, "structure_after_r2scan": {"lattice_angstrom": [[11.27, -0.129, 0.058], [-0.129, 11.275, 0.001], [0.058, 0.001, 11.477]], "sites_fractional": [["O", 0.6039, 0.402, 0.149], ["Tm", 0.8312, 0.1788, 0.9074], ["Tm", 0.6731, 0.3007, 0.3107], ["O", 0.842, 0.2231, 0.3742], ["Al", 0.5874, 0.7516, 0.0877], ["Al", 0.2987, 0.6067, 0.6714], ["Al", 0.3388, 0.319, 0.9596], ["Tm", 0.9498, 0.3798, 0.402], ["Tm", 0.0626, 0.3827, 0.8918], ["Tm", 0.7219, 0.8523, 0.3262], ["O", 0.7545, 0.9757, 0.4986], ["O", 0.879, 0.3646, 0.9142], ["O", 0.8932, 0.9407, 0.2946], ["Tm", 0.872, 0.6373, 0.2462], ["O", 0.177, 0.9829, 0.772], ["O", 0.5827, 0.8896, 0.0102], ["O", 0.0583, 0.7778, 0.8311], ["Tm", 0.6966, 0.5472, 0.4512], ["O", 0.3645, 0.1884, 0.3919], ["O", 0.2206, 0.0312, 0.0001], ["O", 0.6681, 0.2882, 0.9633], ["N", 0.0289, 0.1682, 0.8243], ["O", 0.2013, 0.3808, 0.7526], ["Tm", 0.2551, 0.8195, 0.8439], ["Tm", 0.0292, 0.7113, 0.0048], ["N", 0.5412, 0.3891, 0.4288], ["O", 0.4453, 0.2383, 0.6388], ["O", 0.5727, 0.6069, 0.0059], ["N", 0.6128, 0.7278, 0.7531], ["N", 0.6141, 0.1526, 0.1984], ["N", 0.1242, 0.0089, 0.262], ["O", 0.3054, 0.7667, 0.3765], ["Tm", 0.5153, 0.5691, 0.8205], ["Tm", 0.4408, 0.0336, 0.9927], ["Tm", 0.2253, 0.1322, 0.1505], ["Tm", 0.3506, 0.0298, 0.6777], ["O", 0.0658, 0.7391, 0.2268], ["N", 0.2017, 0.5364, 0.554], ["O", 0.9727, 0.8762, 0.0723], ["Tm", 0.1604, 0.4192, 0.1842], ["O", 0.2195, 0.1899, 0.6223], ["Tm", 0.7924, 0.9282, 0.0524], ["Tm", 0.1495, 0.6386, 0.377], ["O", 0.7891, 0.4692, 0.3033], ["N", 0.4567, 0.7275, 0.1873], ["O", 0.4044, 0.9321, 0.8441], ["O", 0.4249, 0.3708, 0.8331], ["Tm", 0.7305, 0.4742, 0.99], ["Al", 0.0639, 0.1779, 0.6624], ["O", 0.9026, 0.7949, 0.6624], ["Tm", 0.5022, 0.7651, 0.6022], ["Tm", 0.8363, 0.4111, 0.7153], ["Al", 0.1719, 0.103, 0.8753], ["N", 0.0927, 0.2621, 0.2816], ["O", 0.2767, 0.9826, 0.5086], ["Tm", 0.4823, 0.0627, 0.3003], ["Tm", 0.9268, 0.8729, 0.4922], ["O", 0.8544, 0.6267, 0.9634], ["Al", 0.578, 0.256, 0.086], ["N", 0.8068, 0.9237, 0.861], ["N", 0.0023, 0.5114, 0.7353], ["Tm", 0.3949, 0.5046, 0.4567], ["Tm", 0.6042, 0.9243, 0.8133], ["O", 0.3036, 0.6091, 0.8284], ["N", 0.5266, 0.9573, 0.6411], ["N", 0.9846, 0.0562, 0.5828], ["Tm", 0.4624, 0.531, 0.1617], ["Al", 0.0226, 0.8901, 0.2173], ["O", 0.579, 0.1035, 0.8761], ["O", 0.7645, 0.2261, 0.7175], ["Al", 0.2538, 0.5872, 0.9752], ["O", 0.8677, 0.1109, 0.0755], ["O", 0.3095, 0.1809, 0.8418], ["Tm", 0.2788, 0.8265, 0.1765], ["Al", 0.3179, 0.2847, 0.7232], ["Tm", 0.1837, 0.1237, 0.4326], ["Al", 0.4628, 0.7642, 0.3404], ["Al", 0.1081, 0.4341, 0.6411], ["Al", 0.5996, 0.9929, 0.5097], ["N", 0.7331, 0.7609, 0.161], ["O", 0.8089, 0.4296, 0.5358], ["N", 0.8099, 0.7069, 0.4071], ["Tm", 0.8167, 0.1473, 0.5482], ["Al", 0.2389, 0.8337, 0.5106], ["O", 0.4234, 0.23, 0.0534], ["N", 0.0888, 0.7752, 0.4938], ["Tm", 0.7983, 0.7299, 0.8095], ["N", 0.2333, 0.7385, 0.0192], ["N", 0.54, 0.8973, 0.392], ["O", 0.0188, 0.3117, 0.5815], ["O", 0.1096, 0.5234, 0.0148], ["Al", 0.4798, 0.2483, 0.4865], ["Tm", 0.0562, 0.686, 0.6641], ["O", 0.5202, 0.6498, 0.4307], ["O", 0.6746, 0.4652, 0.8057], ["O", 0.3404, 0.4707, 0.0337], ["Tm", 0.5846, 0.265, 0.7904], ["O", 0.3693, 0.9986, 0.1699], ["O", 0.1903, 0.2902, 0.0221], ["Tm", 0.9801, 0.9501, 0.7644], ["Tm", 0.945, 0.1274, 0.2439], ["O", 0.3006, 0.5117, 0.2863], ["O", 0.5961, 0.1459, 0.461], ["O", 0.0315, 0.5133, 0.2923], ["O", 0.4426, 0.5612, 0.6386], ["N", 0.2992, 0.7697, 0.6479]]}, "run_times": ["r²SCAN and HSE06 on the channel's crystal in our DFT code (8 atoms): 26 s on 16 vCPUs (Intel Xeon).", "melt, quench and vibrations of the glass with PET-MAD, 6 runs (106 atoms): 1,789 to 2,173 s each on 4 vCPUs (AMD EPYC).", "r²SCAN relaxation of the glass in our DFT code, 6 runs (106 atoms): 152 to 330 s each on 16 vCPUs (AMD EPYC, Intel Xeon).", "levels of the glass in our DFT code, once with HSE06 and twice with dielectric-dependent PBE0, 6 runs (106 atoms): 190 to 588 s each on 16 vCPUs (AMD EPYC, Intel Xeon).", "melt and quench of the insulator on the channel with PET-MAD, 10 runs (224 atoms): 635 to 2,392 s each on 16 vCPUs (AMD EPYC, Intel Xeon).", "r²SCAN relaxation of the stack in our DFT code, 10 runs (224 atoms): 173 to 443 s each on 16 vCPUs (AMD EPYC, Intel Xeon)."]}